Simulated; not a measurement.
{"series": "A molecule breaks one of a surface atom's bonds (the etchant: HF; the proton's relay: none; the surface: Si₀.₅Ge₀.₅(100)-(2×1), with one H on each dimer atom; the site: 5; the atom's end groups: H; the atom's bonds to the solid: 3; the kind of bond: one to the solid)", "what_changes": "the bond", "about": "These values are gathered from the members' own records, and the series may have further members that aren't given here. A pair of members is compared in the methods that have both. The methods disagree on it if two put it in opposite orders, each by more than any stated margin, and it's otherwise too close to tell if one is within that margin. Signs are counted likewise. A percentage is null where the mean size is within the margin. Agreement between methods doesn't show that they're right.", "quantities": [{"quantity": "the barrier from the lowest earlier minimum on the surface to the saddle, in eV", "methods_and_checks": ["Plane-wave PAW DFT on slabs in VASP 6.6.1, with no zero-point terms. A learned potential proposed the structures, r²SCAN+rVV10 converged them, and any other method is a single point on those. Where 17 saddles from the same search were set against experiments, mostly for small molecules on silicon and metals, r²SCAN+rVV10's energy from the gas was off by 0.38 eV on average (70% of their mean size), and too low in 16. Against seven measured activation energies of eliminations from silanes, halodisilanes and germanes in the gas, r²SCAN+rVV10 with zero-point terms was off by 0.18 eV on average (8%), and missed our mark on the changes between like reactions (0.28 eV off, or about 100% of their mean size). On those molecules ωB97M-V (7%) and CCSD(T) (5%) met our marks. The highest step of one atom's removal didn't predict the measured activation energies of eight whole etches of Si and SiO₂, and missed our mark. Three of those, all by halogens or their atoms, had a stage for which no path to a stable product was found, and the other five were off by 0.8 eV on average (about 80%). These checks, and any counts of repeated searches, are from calculations in our DFT code, another code. The quickest 26 of 28 steps that were searched afresh in both codes had the same sort of outcome, though in one a search found only a part of the path. Their r²SCAN+rVV10 barriers and other energies differed by a mean 0.018 eV (under 2%), and by at most 0.05 eV but for two reaction energies (0.13 and 0.28 eV), whose searches probably found different products. The other 2 weren't compared. RPBE has no dispersion term, so can put a state that dispersion binds, as it does a large adsorbed molecule, far too high. The methods' agreement is therefore also counted without it. A value “on a cluster” is a hybrid's on the slab, corrected to the named method on a cluster that is cut from it, and so isn't independent of that hybrid's."], "members": [{"member": "to *Ge (a back bond)", "note": "Its own record lists a doubt.", "r²SCAN+rVV10": 1.75, "HSE06-D3(BJ)": 1.9, "rev-vdW-DF2": 1.64, "RPBE": 1.73, "ωB97M-V on a cluster": 1.94}, {"member": "to *Si (a back bond)", "note": "Its own record lists a doubt.", "r²SCAN+rVV10": 1.86, "HSE06-D3(BJ)": 2.0, "rev-vdW-DF2": 1.73, "RPBE": 1.78, "ωB97M-V on a cluster": 2.07}, {"member": "to *SiH (a dimer bond)", "note": "Its own record lists a doubt.", "r²SCAN+rVV10": 1.57, "HSE06-D3(BJ)": 1.62, "rev-vdW-DF2": 1.41, "RPBE": 1.45, "ωB97M-V on a cluster": 1.72}], "agreement": {"margin": 0.03, "all methods but RPBE and ωB97M-V on a cluster": {"on_each_member's_sign": {"agree": 3, "disagree": 0}, "on_each_pair's_order": {"agree": 3, "disagree": 0}}, "all methods": {"on_each_member's_sign": {"agree": 3, "disagree": 0}, "on_each_pair's_order": {"agree": 3, "disagree": 0}}, "HSE06-D3(BJ) against r²SCAN+rVV10": {"on_each_member's_sign": {"agree": 3, "disagree": 0}, "on_each_pair's_order": {"agree": 3, "disagree": 0}, "mean_difference": 0.113, "mean_absolute_difference_as_percent_of_the_mean_size": 6.6, "mean_absolute_difference_in_changes_between_members_as_percent_of_their_mean_size": 34.5}, "rev-vdW-DF2 against r²SCAN+rVV10": {"on_each_member's_sign": {"agree": 3, "disagree": 0}, "on_each_pair's_order": {"agree": 3, "disagree": 0}, "mean_difference": -0.133, "mean_absolute_difference_as_percent_of_the_mean_size": 7.7, "mean_absolute_difference_in_changes_between_members_as_percent_of_their_mean_size": 17.2}, "RPBE against r²SCAN+rVV10": {"on_each_member's_sign": {"agree": 3, "disagree": 0}, "on_each_pair's_order": {"agree": 3, "disagree": 0}, "mean_difference": -0.0733, "mean_absolute_difference_as_percent_of_the_mean_size": 4.2, "mean_absolute_difference_in_changes_between_members_as_percent_of_their_mean_size": 34.5}, "ωB97M-V on a cluster against r²SCAN+rVV10": {"on_each_member's_sign": {"agree": 3, "disagree": 0}, "on_each_pair's_order": {"agree": 3, "disagree": 0}, "mean_difference": 0.183, "mean_absolute_difference_as_percent_of_the_mean_size": 10.6, "mean_absolute_difference_in_changes_between_members_as_percent_of_their_mean_size": 20.7}}}, {"quantity": "the largest rise on the whole way from the reactants to the products, any desorption included, in eV", "methods_and_checks": ["Plane-wave PAW DFT on slabs in VASP 6.6.1, with no zero-point terms. A learned potential proposed the structures, r²SCAN+rVV10 converged them, and any other method is a single point on those. Where 17 saddles from the same search were set against experiments, mostly for small molecules on silicon and metals, r²SCAN+rVV10's energy from the gas was off by 0.38 eV on average (70% of their mean size), and too low in 16. Against seven measured activation energies of eliminations from silanes, halodisilanes and germanes in the gas, r²SCAN+rVV10 with zero-point terms was off by 0.18 eV on average (8%), and missed our mark on the changes between like reactions (0.28 eV off, or about 100% of their mean size). On those molecules ωB97M-V (7%) and CCSD(T) (5%) met our marks. The highest step of one atom's removal didn't predict the measured activation energies of eight whole etches of Si and SiO₂, and missed our mark. Three of those, all by halogens or their atoms, had a stage for which no path to a stable product was found, and the other five were off by 0.8 eV on average (about 80%). These checks, and any counts of repeated searches, are from calculations in our DFT code, another code. The quickest 26 of 28 steps that were searched afresh in both codes had the same sort of outcome, though in one a search found only a part of the path. Their r²SCAN+rVV10 barriers and other energies differed by a mean 0.018 eV (under 2%), and by at most 0.05 eV but for two reaction energies (0.13 and 0.28 eV), whose searches probably found different products. The other 2 weren't compared. RPBE has no dispersion term, so can put a state that dispersion binds, as it does a large adsorbed molecule, far too high. The methods' agreement is therefore also counted without it. A value “on a cluster” is a hybrid's on the slab, corrected to the named method on a cluster that is cut from it, and so isn't independent of that hybrid's."], "members": [{"member": "to *Ge (a back bond)", "note": "Its own record lists a doubt.", "r²SCAN+rVV10": 1.75, "HSE06-D3(BJ)": 1.9, "rev-vdW-DF2": 1.64, "RPBE": 1.73, "ωB97M-V on a cluster": 1.94}, {"member": "to *Si (a back bond)", "note": "Its own record lists a doubt.", "r²SCAN+rVV10": 1.86, "HSE06-D3(BJ)": 2.0, "rev-vdW-DF2": 1.73, "RPBE": 1.82, "ωB97M-V on a cluster": 2.07}, {"member": "to *SiH (a dimer bond)", "note": "Its own record lists a doubt.", "r²SCAN+rVV10": 1.57, "HSE06-D3(BJ)": 1.62, "rev-vdW-DF2": 1.41, "RPBE": 1.48, "ωB97M-V on a cluster": 1.72}], "agreement": {"margin": 0.03, "all methods but RPBE and ωB97M-V on a cluster": {"on_each_member's_sign": {"agree": 3, "disagree": 0}, "on_each_pair's_order": {"agree": 3, "disagree": 0}}, "all methods": {"on_each_member's_sign": {"agree": 3, "disagree": 0}, "on_each_pair's_order": {"agree": 3, "disagree": 0}}, "HSE06-D3(BJ) against r²SCAN+rVV10": {"on_each_member's_sign": {"agree": 3, "disagree": 0}, "on_each_pair's_order": {"agree": 3, "disagree": 0}, "mean_difference": 0.113, "mean_absolute_difference_as_percent_of_the_mean_size": 6.6, "mean_absolute_difference_in_changes_between_members_as_percent_of_their_mean_size": 34.5}, "rev-vdW-DF2 against r²SCAN+rVV10": {"on_each_member's_sign": {"agree": 3, "disagree": 0}, "on_each_pair's_order": {"agree": 3, "disagree": 0}, "mean_difference": -0.133, "mean_absolute_difference_as_percent_of_the_mean_size": 7.7, "mean_absolute_difference_in_changes_between_members_as_percent_of_their_mean_size": 17.2}, "RPBE against r²SCAN+rVV10": {"on_each_member's_sign": {"agree": 3, "disagree": 0}, "on_each_pair's_order": {"agree": 3, "disagree": 0}, "mean_difference": -0.05, "mean_absolute_difference_as_percent_of_the_mean_size": 2.9, "mean_absolute_difference_in_changes_between_members_as_percent_of_their_mean_size": 24.1}, "ωB97M-V on a cluster against r²SCAN+rVV10": {"on_each_member's_sign": {"agree": 3, "disagree": 0}, "on_each_pair's_order": {"agree": 3, "disagree": 0}, "mean_difference": 0.183, "mean_absolute_difference_as_percent_of_the_mean_size": 10.6, "mean_absolute_difference_in_changes_between_members_as_percent_of_their_mean_size": 20.7}}}, {"quantity": "the saddle's energy from the gas, in eV", "methods_and_checks": ["Plane-wave PAW DFT on slabs in VASP 6.6.1, with no zero-point terms. A learned potential proposed the structures, r²SCAN+rVV10 converged them, and any other method is a single point on those. Where 17 saddles from the same search were set against experiments, mostly for small molecules on silicon and metals, r²SCAN+rVV10's energy from the gas was off by 0.38 eV on average (70% of their mean size), and too low in 16. Against seven measured activation energies of eliminations from silanes, halodisilanes and germanes in the gas, r²SCAN+rVV10 with zero-point terms was off by 0.18 eV on average (8%), and missed our mark on the changes between like reactions (0.28 eV off, or about 100% of their mean size). On those molecules ωB97M-V (7%) and CCSD(T) (5%) met our marks. The highest step of one atom's removal didn't predict the measured activation energies of eight whole etches of Si and SiO₂, and missed our mark. Three of those, all by halogens or their atoms, had a stage for which no path to a stable product was found, and the other five were off by 0.8 eV on average (about 80%). These checks, and any counts of repeated searches, are from calculations in our DFT code, another code. The quickest 26 of 28 steps that were searched afresh in both codes had the same sort of outcome, though in one a search found only a part of the path. Their r²SCAN+rVV10 barriers and other energies differed by a mean 0.018 eV (under 2%), and by at most 0.05 eV but for two reaction energies (0.13 and 0.28 eV), whose searches probably found different products. The other 2 weren't compared. RPBE has no dispersion term, so can put a state that dispersion binds, as it does a large adsorbed molecule, far too high. The methods' agreement is therefore also counted without it. A value “on a cluster” is a hybrid's on the slab, corrected to the named method on a cluster that is cut from it, and so isn't independent of that hybrid's."], "members": [{"member": "to *Ge (a back bond)", "note": "Its own record lists a doubt.", "r²SCAN+rVV10": 1.52, "HSE06-D3(BJ)": 1.71, "rev-vdW-DF2": 1.44, "RPBE": 1.75, "ωB97M-V on a cluster": 1.75}, {"member": "to *Si (a back bond)", "note": "Its own record lists a doubt.", "r²SCAN+rVV10": 1.62, "HSE06-D3(BJ)": 1.8, "rev-vdW-DF2": 1.53, "RPBE": 1.82, "ωB97M-V on a cluster": 1.88}, {"member": "to *SiH (a dimer bond)", "note": "Its own record lists a doubt.", "r²SCAN+rVV10": 1.33, "HSE06-D3(BJ)": 1.42, "rev-vdW-DF2": 1.21, "RPBE": 1.48, "ωB97M-V on a cluster": 1.52}], "agreement": {"margin": 0.03, "all methods but RPBE and ωB97M-V on a cluster": {"on_each_member's_sign": {"agree": 3, "disagree": 0}, "on_each_pair's_order": {"agree": 3, "disagree": 0}}, "all methods": {"on_each_member's_sign": {"agree": 3, "disagree": 0}, "on_each_pair's_order": {"agree": 3, "disagree": 0}}, "HSE06-D3(BJ) against r²SCAN+rVV10": {"on_each_member's_sign": {"agree": 3, "disagree": 0}, "on_each_pair's_order": {"agree": 3, "disagree": 0}, "mean_difference": 0.153, "mean_absolute_difference_as_percent_of_the_mean_size": 10.3, "mean_absolute_difference_in_changes_between_members_as_percent_of_their_mean_size": 34.5}, "rev-vdW-DF2 against r²SCAN+rVV10": {"on_each_member's_sign": {"agree": 3, "disagree": 0}, "on_each_pair's_order": {"agree": 3, "disagree": 0}, "mean_difference": -0.0967, "mean_absolute_difference_as_percent_of_the_mean_size": 6.5, "mean_absolute_difference_in_changes_between_members_as_percent_of_their_mean_size": 13.8}, "RPBE against r²SCAN+rVV10": {"on_each_member's_sign": {"agree": 3, "disagree": 0}, "on_each_pair's_order": {"agree": 3, "disagree": 0}, "mean_difference": 0.193, "mean_absolute_difference_as_percent_of_the_mean_size": 13.0, "mean_absolute_difference_in_changes_between_members_as_percent_of_their_mean_size": 27.6}, "ωB97M-V on a cluster against r²SCAN+rVV10": {"on_each_member's_sign": {"agree": 3, "disagree": 0}, "on_each_pair's_order": {"agree": 3, "disagree": 0}, "mean_difference": 0.227, "mean_absolute_difference_as_percent_of_the_mean_size": 15.2, "mean_absolute_difference_in_changes_between_members_as_percent_of_their_mean_size": 24.1}}}, {"quantity": "the adsorption energy, in eV", "methods_and_checks": ["Plane-wave PAW DFT on slabs in VASP 6.6.1, with no zero-point terms. A learned potential proposed the structures, r²SCAN+rVV10 converged them, and any other method is a single point on those. Where 17 saddles from the same search were set against experiments, mostly for small molecules on silicon and metals, r²SCAN+rVV10's energy from the gas was off by 0.38 eV on average (70% of their mean size), and too low in 16. Against seven measured activation energies of eliminations from silanes, halodisilanes and germanes in the gas, r²SCAN+rVV10 with zero-point terms was off by 0.18 eV on average (8%), and missed our mark on the changes between like reactions (0.28 eV off, or about 100% of their mean size). On those molecules ωB97M-V (7%) and CCSD(T) (5%) met our marks. The highest step of one atom's removal didn't predict the measured activation energies of eight whole etches of Si and SiO₂, and missed our mark. Three of those, all by halogens or their atoms, had a stage for which no path to a stable product was found, and the other five were off by 0.8 eV on average (about 80%). These checks, and any counts of repeated searches, are from calculations in our DFT code, another code. The quickest 26 of 28 steps that were searched afresh in both codes had the same sort of outcome, though in one a search found only a part of the path. Their r²SCAN+rVV10 barriers and other energies differed by a mean 0.018 eV (under 2%), and by at most 0.05 eV but for two reaction energies (0.13 and 0.28 eV), whose searches probably found different products. The other 2 weren't compared. RPBE has no dispersion term, so can put a state that dispersion binds, as it does a large adsorbed molecule, far too high. The methods' agreement is therefore also counted without it. A value “on a cluster” is a hybrid's on the slab, corrected to the named method on a cluster that is cut from it, and so isn't independent of that hybrid's."], "members": [{"member": "to *Ge (a back bond)", "note": "Its own record lists a doubt.", "r²SCAN+rVV10": -0.23, "HSE06-D3(BJ)": -0.19, "rev-vdW-DF2": -0.2, "RPBE": 0.02, "ωB97M-V on a cluster": -0.18}, {"member": "to *Si (a back bond)", "note": "Its own record lists a doubt.", "r²SCAN+rVV10": -0.24, "HSE06-D3(BJ)": -0.19, "rev-vdW-DF2": -0.2, "RPBE": 0.04, "ωB97M-V on a cluster": -0.19}, {"member": "to *SiH (a dimer bond)", "note": "Its own record lists a doubt.", "r²SCAN+rVV10": -0.24, "HSE06-D3(BJ)": -0.19, "rev-vdW-DF2": -0.2, "RPBE": 0.03, "ωB97M-V on a cluster": -0.2}], "agreement": {"margin": 0.03, "all methods but RPBE and ωB97M-V on a cluster": {"on_each_member's_sign": {"agree": 3, "disagree": 0}, "on_each_pair's_order": {"agree": 0, "disagree": 0, "too_close_to_tell": 3}}, "all methods": {"on_each_member's_sign": {"agree": 0, "disagree": 1, "too_close_to_tell": 2}, "on_each_pair's_order": {"agree": 0, "disagree": 0, "too_close_to_tell": 3}}, "HSE06-D3(BJ) against r²SCAN+rVV10": {"on_each_member's_sign": {"agree": 3, "disagree": 0}, "on_each_pair's_order": {"agree": 0, "disagree": 0, "too_close_to_tell": 3}, "mean_difference": 0.0467, "mean_absolute_difference_as_percent_of_the_mean_size": 19.7, "mean_absolute_difference_in_changes_between_members_as_percent_of_their_mean_size": null}, "rev-vdW-DF2 against r²SCAN+rVV10": {"on_each_member's_sign": {"agree": 3, "disagree": 0}, "on_each_pair's_order": {"agree": 0, "disagree": 0, "too_close_to_tell": 3}, "mean_difference": 0.0367, "mean_absolute_difference_as_percent_of_the_mean_size": 15.5, "mean_absolute_difference_in_changes_between_members_as_percent_of_their_mean_size": null}, "RPBE against r²SCAN+rVV10": {"on_each_member's_sign": {"agree": 0, "disagree": 1, "too_close_to_tell": 2}, "on_each_pair's_order": {"agree": 0, "disagree": 0, "too_close_to_tell": 3}, "mean_difference": 0.267, "mean_absolute_difference_as_percent_of_the_mean_size": 112.7, "mean_absolute_difference_in_changes_between_members_as_percent_of_their_mean_size": null}, "ωB97M-V on a cluster against r²SCAN+rVV10": {"on_each_member's_sign": {"agree": 3, "disagree": 0}, "on_each_pair's_order": {"agree": 0, "disagree": 0, "too_close_to_tell": 3}, "mean_difference": 0.0467, "mean_absolute_difference_as_percent_of_the_mean_size": 19.7, "mean_absolute_difference_in_changes_between_members_as_percent_of_their_mean_size": null}}}, {"quantity": "the reaction energy, in eV", "methods_and_checks": ["Plane-wave PAW DFT on slabs in VASP 6.6.1, with no zero-point terms. A learned potential proposed the structures, r²SCAN+rVV10 converged them, and any other method is a single point on those. Where 17 saddles from the same search were set against experiments, mostly for small molecules on silicon and metals, r²SCAN+rVV10's energy from the gas was off by 0.38 eV on average (70% of their mean size), and too low in 16. Against seven measured activation energies of eliminations from silanes, halodisilanes and germanes in the gas, r²SCAN+rVV10 with zero-point terms was off by 0.18 eV on average (8%), and missed our mark on the changes between like reactions (0.28 eV off, or about 100% of their mean size). On those molecules ωB97M-V (7%) and CCSD(T) (5%) met our marks. The highest step of one atom's removal didn't predict the measured activation energies of eight whole etches of Si and SiO₂, and missed our mark. Three of those, all by halogens or their atoms, had a stage for which no path to a stable product was found, and the other five were off by 0.8 eV on average (about 80%). These checks, and any counts of repeated searches, are from calculations in our DFT code, another code. The quickest 26 of 28 steps that were searched afresh in both codes had the same sort of outcome, though in one a search found only a part of the path. Their r²SCAN+rVV10 barriers and other energies differed by a mean 0.018 eV (under 2%), and by at most 0.05 eV but for two reaction energies (0.13 and 0.28 eV), whose searches probably found different products. The other 2 weren't compared. RPBE has no dispersion term, so can put a state that dispersion binds, as it does a large adsorbed molecule, far too high. The methods' agreement is therefore also counted without it. A value “on a cluster” is a hybrid's on the slab, corrected to the named method on a cluster that is cut from it, and so isn't independent of that hybrid's."], "members": [{"member": "to *Ge (a back bond)", "note": "Its own record lists a doubt. It's to the lowest product found. The path's own is +0.46 eV in r²SCAN+rVV10. ", "r²SCAN+rVV10": 0.27, "HSE06-D3(BJ)": 0.46, "rev-vdW-DF2": 0.32, "RPBE": 0.67}, {"member": "to *Si (a back bond)", "note": "Its own record lists a doubt. It's to the lowest product found. The path's own is +0.24 eV in r²SCAN+rVV10. ", "r²SCAN+rVV10": 0.04, "HSE06-D3(BJ)": 0.24, "rev-vdW-DF2": 0.07, "RPBE": 0.39}, {"member": "to *SiH (a dimer bond)", "note": "Its own record lists a doubt. It's to the lowest product found. The path's own is -0.48 eV in r²SCAN+rVV10. ", "r²SCAN+rVV10": -0.58, "HSE06-D3(BJ)": -0.41, "rev-vdW-DF2": -0.51, "RPBE": -0.12}], "agreement": {"margin": 0.03, "all methods but RPBE": {"on_each_member's_sign": {"agree": 3, "disagree": 0}, "on_each_pair's_order": {"agree": 3, "disagree": 0}}, "all methods": {"on_each_member's_sign": {"agree": 3, "disagree": 0}, "on_each_pair's_order": {"agree": 3, "disagree": 0}}, "HSE06-D3(BJ) against r²SCAN+rVV10": {"on_each_member's_sign": {"agree": 3, "disagree": 0}, "on_each_pair's_order": {"agree": 3, "disagree": 0}, "mean_difference": 0.187, "mean_absolute_difference_as_percent_of_the_mean_size": 62.9, "mean_absolute_difference_in_changes_between_members_as_percent_of_their_mean_size": 3.5}, "rev-vdW-DF2 against r²SCAN+rVV10": {"on_each_member's_sign": {"agree": 3, "disagree": 0}, "on_each_pair's_order": {"agree": 3, "disagree": 0}, "mean_difference": 0.05, "mean_absolute_difference_as_percent_of_the_mean_size": 16.9, "mean_absolute_difference_in_changes_between_members_as_percent_of_their_mean_size": 4.7}, "RPBE against r²SCAN+rVV10": {"on_each_member's_sign": {"agree": 3, "disagree": 0}, "on_each_pair's_order": {"agree": 3, "disagree": 0}, "mean_difference": 0.403, "mean_absolute_difference_as_percent_of_the_mean_size": 136.0, "mean_absolute_difference_in_changes_between_members_as_percent_of_their_mean_size": 12.9}}}]}